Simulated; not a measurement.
{"material": "TaNi₂Ga on F-terminated diamond(110)", "family": "contacts to diamond", "design": {"semiconductor": "diamond", "face": "(110)", "contact": "TaNi2Ga", "termination": "F"}, "name": "TaNi₂Ga on F-terminated diamond(110)", "semiconductor": "diamond", "semiconductor_face": "(110)", "contact": "TaNi2Ga", "contact_structure": "relaxed from COD 1522471", "contact_space_group": "Fm-3m", "spin": "none, so any magnetic order is left out", "terminating_element": "F", "segregated_element": null, "method": "Periodic cells of alternating semiconductor and contact, each with two interfaces and its own orientation of the contact, which takes the strain. The learned potential PET-MAD chose each cell's endings and arrangement. Our DFT code then relaxed all but the semiconductor's middle in r²SCAN (PAW, 480 eV). A barrier joins r²SCAN's Fermi level to the bulk's HSE06 band edges through the electrostatic potential in that middle, with spin–orbit coupling in the valence edge. It and the interface energy are means of the cell's two interfaces. The interface energy is against the bulk semiconductor and the strained contact, whose strain energy is the learned potential's, at the chemical potentials given, which are in the middle of any range that is left free, and against the pure element for any added atoms. That with no reservoir has each cell at the potentials that favour it least, of those that the two crystals allow. A relaxation has settled once its forces are under 0.12 eV/Å and the next step promises under 0.03 eV, or once they are under 0.35 eV/Å and two steps have gained under 0.03 eV.", "check_against_measurements": {"summary": "This method failed its comparison with measurements on such contacts. Against published hole barriers of 38 contacts on bare or terminated diamond, it was 0.62 eV off (root mean square), and 0.31 eV too high on average. The difference between two contacts or terminations was 0.66 eV off, which ties with the 0.67 eV of predicting none. Compounds and interface energies are unchecked. That comparison came before terminated faces were made to keep their order, and a rerun of most of those cases was no better. The calculated gap is 5.30 eV, against a measured 5.47 (as quoted by Baumann and Nemanich, Journal of Applied Physics 83, 2072, 1998). So these values are this method's, and aren't known to be a real contact's.", "properties": {}}, "notes": ["the interface energy includes the added atoms' binding, against their own gas or crystal, so it can be negative", "every interface is clean and at 0 K; the search lets the outer 3 to 4 Å of each crystal mix, which for a reactive metal can take up most or all of the contact, as that may be only 11 Å thick", "the search is short and can miss the lowest arrangement, and the barriers have no image lowering or band bending", "the k-mesh is shifted to leave out the zone's centre, so states at a band's very edge aren't sampled; a negative barrier means that the Fermi level lies in the band, and its size is rough", "VASP supplied the band edges' small steps from the k-mesh to the true extrema, and the spin–orbit shift", "each face has one terminating atom for each of its outer atoms, and the search favoured arrangements that keep that layer on it under the contact"], "electron_barrier_eV": 0.68, "hole_barrier_eV": 4.62, "hse06_band_gap_eV": 5.3, "interface_energy_J_per_m2": -2.93, "interface_energy_with_no_reservoir_J_per_m2": -2.51, "values_are": "means over the cells", "cells_without_a_result": 0, "barrier_standard_error_eV": 0.16, "barrier_standard_error_is": "from the 0.23 eV by which such a contact's cells usually scatter", "chemical_potentials_against_the_elements_eV": {"C": 0.0, "Ta": -0.49, "Ni": -0.25, "Ga": -0.49}, "cells": [{"contact_face": "(111)", "contact_strains_percent": [5.2, -6.5], "area_angstrom2": 44.8, "formula": "C150F20Ga12Ni21Ta9", "electron_barrier_eV": 0.56, "hole_barrier_eV": 4.74, "interface_energy_J_per_m2": -3.18, "rough_electron_barriers_at_the_semiconductors_upper_and_lower_faces_from_the_field_in_its_middle_eV": [0.67, 0.45], "k_mesh": [6, 4, 1], "largest_force_eV_per_angstrom": 0.109, "relaxation_settled": true, "thickest_mixed_layer_angstrom": 0.0, "contact_atoms": 42, "contact_atoms_over_3.6_angstrom_from_the_semiconductors": 42, "structure_from_the_learned_potential": {"lattice_angstrom": [[2.518, 3.561, 0.0], [-7.553, 7.121, 0.0], [0.527, -2.844, 35.612]], "species": ["Ta", "Ta", "Ta", "Ni", "Ni", "Ni", "Ga", "Ga", "Ga", "Ni", "Ni", "Ni", "F", "F", "F", "F", "F", "F", "F", "F", "F", "F", "C", "C", "C", "C", "C", "C", "C", "C", "C", "C", "C", "C", "C", "C", "C", "C", "C", "C", "C", "C", "C", "C", "C", "C", "C", "C", "C", "C", "C", "C", "C", "C", "C", "C", "C", "C", "C", "C", "C", "C", "C", "C", "C", "C", "C", "C", "C", "C", "C", "C", "C", "C", "C", "C", "C", "C", "C", "C", "C", "C", "C", "C", "C", "C", "C", "C", "C", "C", "C", "C", "C", "C", "C", "C", "C", "C", "C", "C", "C", "C", "C", "C", "C", "C", "C", "C", "C", "C", "C", "C", "C", "C", "C", "C", "C", "C", "C", "C", "C", "C", "C", "C", "C", "C", "C", "C", "C", "C", "C", "C", "C", "C", "C", "C", "C", "C", "C", "C", "C", "C", "C", "C", "C", "C", "C", "C", "C", "C", "C", "C", "C", "C", "C", "C", "C", "C", "C", "C", "C", "C", "C", "C", "C", "C", "C", "C", "C", "C", "C", "C", "F", "F", "F", "F", "F", "F", "F", "F", "F", "F", "Ga", "Ga", "Ga", "Ni", "Ni", "Ni", "Ta", "Ta", "Ta", "Ni", "Ni", "Ni", "Ga", "Ga", "Ga", "Ni", "Ni", "Ni", "Ta", "Ta", "Ta", "Ni", "Ni", "Ni", "Ga", "Ga", "Ga", "Ni", "Ni", "Ni"], "cartesian_positions_angstrom": [[-3.411, 4.318, -13.985], [0.747, 4.261, -13.961], [-5.093, 7.878, -13.979], [-5.531, 5.472, -13.012], [0.312, 1.842, -13.003], [-1.339, 5.476, -12.98], [-1.628, 3.058, -12.199], [-3.28, 6.658, -12.18], [-4.999, 10.144, -12.141], [-3.665, 4.278, -11.66], [0.51, 4.211, -11.636], [-5.386, 7.744, -11.648], [-3.777, 4.878, -9.427], [-6.296, 8.433, -9.413], [-1.26, 1.33, -9.408], [-1.273, 4.891, -9.398], [-3.757, 8.454, -9.402], [0.019, 3.025, -9.348], [-2.517, 3.028, -9.34], [-5.026, 6.603, -9.36], [-2.542, 6.598, -9.335], [-5.035, 10.138, -9.318], [-1.264, 4.413, -8.121], [-3.786, 4.414, -8.129], [-6.294, 7.973, -8.12], [1.258, 4.413, -8.119], [-2.526, 3.588, -8.107], [-3.782, 7.986, -8.12], [-2.528, 7.154, -8.102], [-0.002, 3.585, -8.109], [-5.034, 7.147, -8.113], [0.001, 0.024, -8.091], [-1.262, 5.358, -6.926], [-3.779, 5.358, -6.931], [1.249, 1.797, -6.921], [-1.266, 1.796, -6.923], [-3.784, 8.92, -6.92], [-2.522, 6.221, -6.92], [-2.523, 2.66, -6.914], [-5.04, 6.218, -6.918], [-0.009, 2.662, -6.916], [-5.043, 9.777, -6.902], [-3.774, 8.01, -5.665], [-1.257, 4.451, -5.665], [-3.776, 4.45, -5.666], [-2.516, 3.561, -5.659], [-5.034, 7.12, -5.657], [-7.558, 7.123, -5.654], [1.258, 4.453, -5.66], [-6.296, 8.009, -5.656], [-2.516, 7.117, -5.662], [0.003, 3.561, -5.657], [-1.268, 5.34, -4.406], [-3.782, 8.9, -4.404], [-1.267, 1.782, -4.404], [-3.78, 5.336, -4.405], [-5.037, 6.23, -4.404], [-5.044, 9.792, -4.402], [-2.528, 2.672, -4.403], [-2.526, 6.234, -4.402], [1.251, 1.782, -4.4], [-0.007, 2.673, -4.4], [-5.036, 7.121, -3.147], [-3.777, 8.011, -3.147], [-2.518, 3.561, -3.147], [-1.259, 4.451, -3.147], [-2.518, 7.121, -3.147], [-3.777, 4.451, -3.147], [-5.036, 10.682, -3.147], [-6.294, 8.011, -3.147], [0.0, 3.561, -3.147], [1.259, 4.451, -3.147], [-3.777, 8.902, -1.888], [-5.036, 6.231, -1.888], [-1.259, 5.341, -1.888], [-2.518, 2.67, -1.888], [-3.777, 5.341, -1.888], [-2.518, 6.231, -1.888], [1.259, 1.78, -1.888], [-5.036, 9.792, -1.888], [-1.259, 1.78, -1.888], [0.0, 2.67, -1.888], [-5.036, 7.121, -0.629], [-3.777, 8.011, -0.629], [-2.518, 3.561, -0.629], [-1.259, 4.451, -0.629], [-2.518, 7.121, -0.629], [-3.777, 4.451, -0.629], [-7.553, 7.121, -0.629], [-6.294, 8.011, -0.629], [0.0, 3.561, -0.629], [1.259, 4.451, -0.629], [-3.777, 8.902, 0.629], [-5.036, 6.231, 0.629], [-1.259, 5.341, 0.629], [-2.518, 2.67, 0.629], [-3.777, 5.341, 0.629], [-2.518, 6.231, 0.629], [1.259, 1.78, 0.629], [-5.036, 9.792, 0.629], [-1.259, 1.78, 0.629], [0.0, 2.67, 0.629], [-5.036, 7.121, 1.888], [-3.777, 8.011, 1.888], [-2.518, 3.561, 1.888], [-1.259, 4.451, 1.888], [-2.518, 7.121, 1.888], [-3.777, 4.451, 1.888], [-5.036, 10.682, 1.888], [-6.294, 8.011, 1.888], [0.0, 3.561, 1.888], [1.259, 4.451, 1.888], [-3.777, 8.902, 3.147], [-5.036, 6.231, 3.147], [-1.259, 5.341, 3.147], [-2.518, 2.67, 3.147], [-3.777, 5.341, 3.147], [-2.518, 6.231, 3.147], [-6.294, 8.902, 3.147], [-5.036, 9.792, 3.147], [-1.259, 1.78, 3.147], [0.0, 2.67, 3.147], [1.265, 4.449, 4.402], [-5.035, 7.121, 4.404], [-6.292, 8.013, 4.398], [-3.777, 4.445, 4.403], [0.001, 3.565, 4.401], [-2.525, 7.122, 4.399], [-2.516, 3.557, 4.398], [-1.261, 4.45, 4.398], [0.006, -0.003, 4.4], [-3.78, 8.015, 4.399], [-3.774, 5.343, 5.655], [-3.778, 8.904, 5.656], [-1.26, 1.773, 5.664], [1.256, 1.781, 5.655], [-5.034, 6.227, 5.658], [-2.516, 6.236, 5.659], [-5.038, 9.796, 5.664], [-0.006, 2.668, 5.65], [-1.257, 5.345, 5.652], [-2.513, 2.671, 5.658], [-3.779, 8.012, 6.911], [-6.294, 8.015, 6.914], [-1.257, 4.454, 6.912], [2.52, 3.567, 6.922], [-3.777, 4.453, 6.914], [1.258, 4.446, 6.92], [-2.52, 7.127, 6.913], [-5.038, 7.123, 6.912], [-0.001, 3.559, 6.908], [-2.516, 3.566, 6.913], [-1.26, 5.36, 8.172], [-3.776, 8.923, 8.168], [-5.034, 9.782, 8.183], [-6.293, 8.92, 8.172], [-1.262, 1.798, 8.175], [-5.037, 6.225, 8.179], [-0.001, 2.662, 8.177], [-2.516, 6.223, 8.173], [-2.521, 2.66, 8.176], [-3.776, 5.364, 8.166], [-1.253, 4.429, 9.362], [-3.776, 7.99, 9.36], [-0.0, 3.587, 9.383], [-6.293, 7.992, 9.37], [0.0, 0.039, 9.381], [-2.516, 3.605, 9.368], [-5.034, 7.16, 9.373], [1.256, 4.423, 9.367], [-2.518, 7.153, 9.376], [-3.777, 4.431, 9.362], [-1.233, 4.963, 10.606], [-3.773, 8.516, 10.609], [-6.291, 8.515, 10.618], [-1.271, 1.404, 10.61], [-0.001, 3.092, 10.649], [-3.792, 4.956, 10.613], [-5.043, 6.664, 10.641], [-5.031, 10.22, 10.652], [-2.506, 6.641, 10.641], [-2.519, 3.124, 10.652], [-2.303, 3.734, 13.144], [-3.977, 7.316, 13.15], [1.898, 3.742, 13.152], [-4.214, 4.949, 13.907], [-0.028, 4.938, 13.917], [-5.894, 8.51, 13.923], [-2.08, 6.102, 14.618], [-0.404, 2.533, 14.623], [-6.27, 6.102, 14.629], [-2.466, 3.681, 15.756], [1.721, 3.66, 15.751], [-4.152, 7.237, 15.761], [-4.474, 4.867, 16.435], [-0.274, 4.879, 16.432], [-6.159, 8.426, 16.445], [-2.268, 6.056, 17.231], [-0.574, 2.522, 17.238], [-6.458, 6.052, 17.236], [-2.669, 3.656, 18.25], [1.542, 3.684, 18.24], [-4.346, 7.221, 18.256], [-4.784, 4.817, 18.98], [-0.593, 4.808, 18.975], [-6.445, 8.405, 18.995], [-2.348, 6.139, 19.936], [-0.674, 2.564, 19.951], [-4.031, 9.693, 19.929], [-2.446, 3.896, 20.848], [1.71, 3.834, 20.827], [-4.13, 7.457, 20.871]]}, "structure_relaxed_in_r2scan": {"lattice_angstrom": [[2.518, 3.561, 0.0], [-7.553, 7.121, 0.0], [0.428, -2.905, 36.575]], "species": ["Ta", "Ta", "Ta", "Ni", "Ni", "Ni", "Ga", "Ga", "Ga", "Ni", "Ni", "Ni", "F", "F", "F", "F", "F", "F", "F", "F", "F", "F", "C", "C", "C", "C", "C", "C", "C", "C", "C", "C", "C", "C", "C", "C", "C", "C", "C", "C", "C", "C", "C", "C", "C", "C", "C", "C", "C", "C", "C", "C", "C", "C", "C", "C", "C", "C", "C", "C", "C", "C", "C", "C", "C", "C", "C", "C", "C", "C", "C", "C", "C", "C", "C", "C", "C", "C", "C", "C", "C", "C", "C", "C", "C", "C", "C", "C", "C", "C", "C", "C", "C", "C", "C", "C", "C", "C", "C", "C", "C", "C", "C", "C", "C", "C", "C", "C", "C", "C", "C", "C", "C", "C", "C", "C", "C", "C", "C", "C", "C", "C", "C", "C", "C", "C", "C", "C", "C", "C", "C", "C", "C", "C", "C", "C", "C", "C", "C", "C", "C", "C", "C", "C", "C", "C", "C", "C", "C", "C", "C", "C", "C", "C", "C", "C", "C", "C", "C", "C", "C", "C", "C", "C", "C", "C", "C", "C", "C", "C", "C", "C", "F", "F", "F", "F", "F", "F", "F", "F", "F", "F", "Ga", "Ga", "Ga", "Ni", "Ni", "Ni", "Ta", "Ta", "Ta", "Ni", "Ni", "Ni", "Ga", "Ga", "Ga", "Ni", "Ni", "Ni", "Ta", "Ta", "Ta", "Ni", "Ni", "Ni", "Ga", "Ga", "Ga", "Ni", "Ni", "Ni"], "cartesian_positions_angstrom": [[-3.409, 4.317, -14.5], [0.762, 4.262, -14.504], [-5.082, 7.867, -14.524], [-5.555, 5.441, -13.503], [0.3, 1.845, -13.513], [-1.352, 5.452, -13.496], [-1.629, 3.049, -12.697], [-3.305, 6.627, -12.682], [-5.009, 10.147, -12.687], [-3.669, 4.24, -12.211], [0.511, 4.222, -12.217], [-5.376, 7.76, -12.236], [-3.779, 4.9, -9.385], [-6.299, 8.458, -9.382], [-1.259, 1.343, -9.38], [-1.264, 4.903, -9.379], [-3.77, 8.46, -9.379], [0.005, 3.052, -9.342], [-2.518, 3.052, -9.341], [-5.034, 6.616, -9.345], [-2.523, 6.61, -9.338], [-5.035, 10.168, -9.336], [-1.26, 4.422, -8.124], [-3.778, 4.42, -8.126], [-6.294, 7.979, -8.123], [1.259, 4.42, -8.123], [-2.518, 3.588, -8.112], [-3.776, 7.982, -8.122], [-2.518, 7.147, -8.109], [-0.001, 3.587, -8.112], [-5.034, 7.147, -8.112], [0.0, 0.024, -8.109], [-1.258, 5.356, -6.922], [-3.775, 5.356, -6.925], [1.259, 1.794, -6.922], [-1.259, 1.794, -6.922], [-3.777, 8.915, -6.922], [-2.517, 6.222, -6.915], [-2.517, 2.661, -6.916], [-5.035, 6.22, -6.916], [0.001, 2.66, -6.917], [-5.035, 9.78, -6.914], [-3.776, 8.01, -5.662], [-1.259, 4.451, -5.663], [-3.776, 4.45, -5.664], [-2.518, 3.562, -5.66], [-5.035, 7.121, -5.66], [-7.553, 7.122, -5.659], [1.259, 4.45, -5.662], [-6.293, 8.01, -5.661], [-2.517, 7.122, -5.659], [-0.0, 3.561, -5.661], [-1.258, 5.342, -4.405], [-3.776, 8.902, -4.405], [-1.258, 1.781, -4.405], [-3.776, 5.341, -4.405], [-5.034, 6.231, -4.404], [-5.034, 9.792, -4.403], [-2.517, 2.671, -4.404], [-2.517, 6.231, -4.403], [1.26, 1.782, -4.404], [0.001, 2.671, -4.404], [-5.036, 7.121, -3.147], [-3.777, 8.011, -3.147], [-2.518, 3.561, -3.147], [-1.259, 4.451, -3.147], [-2.518, 7.121, -3.147], [-3.777, 4.451, -3.147], [-5.036, 10.682, -3.147], [-6.294, 8.011, -3.147], [0.0, 3.561, -3.147], [1.259, 4.451, -3.147], [-3.777, 8.902, -1.888], [-5.036, 6.231, -1.888], [-1.259, 5.341, -1.888], [-2.518, 2.67, -1.888], [-3.777, 5.341, -1.888], [-2.518, 6.231, -1.888], [1.259, 1.78, -1.888], [-5.036, 9.792, -1.888], [-1.259, 1.78, -1.888], [0.0, 2.67, -1.888], [-5.036, 7.121, -0.629], [-3.777, 8.011, -0.629], [-2.518, 3.561, -0.629], [-1.259, 4.451, -0.629], [-2.518, 7.121, -0.629], [-3.777, 4.451, -0.629], [-7.553, 7.121, -0.629], [-6.294, 8.011, -0.629], [0.0, 3.561, -0.629], [1.259, 4.451, -0.629], [-3.777, 8.902, 0.629], [-5.036, 6.231, 0.629], [-1.259, 5.341, 0.629], [-2.518, 2.67, 0.629], [-3.777, 5.341, 0.629], [-2.518, 6.231, 0.629], [1.259, 1.78, 0.629], [-5.036, 9.792, 0.629], [-1.259, 1.78, 0.629], [0.0, 2.67, 0.629], [-5.036, 7.121, 1.888], [-3.777, 8.011, 1.888], [-2.518, 3.561, 1.888], [-1.259, 4.451, 1.888], [-2.518, 7.121, 1.888], [-3.777, 4.451, 1.888], [-5.036, 10.682, 1.888], [-6.294, 8.011, 1.888], [0.0, 3.561, 1.888], [1.259, 4.451, 1.888], [-3.777, 8.902, 3.147], [-5.036, 6.231, 3.147], [-1.259, 5.341, 3.147], [-2.518, 2.67, 3.147], [-3.777, 5.341, 3.147], [-2.518, 6.231, 3.147], [-6.294, 8.902, 3.147], [-5.036, 9.792, 3.147], [-1.259, 1.78, 3.147], [0.0, 2.67, 3.147], [1.259, 4.449, 4.403], [-5.036, 7.12, 4.406], [-6.293, 8.011, 4.404], [-3.775, 4.45, 4.404], [-0.001, 3.562, 4.405], [-2.518, 7.123, 4.404], [-2.516, 3.56, 4.405], [-1.259, 4.452, 4.405], [0.001, 0.001, 4.404], [-3.778, 8.01, 4.404], [-3.777, 5.342, 5.661], [-3.778, 8.902, 5.661], [-1.257, 1.779, 5.662], [1.26, 1.781, 5.661], [-5.037, 6.23, 5.663], [-2.518, 6.23, 5.66], [-5.036, 9.793, 5.662], [0.001, 2.67, 5.661], [-1.259, 5.342, 5.662], [-2.516, 2.668, 5.661], [-3.777, 8.009, 6.918], [-6.294, 8.011, 6.918], [-1.258, 4.45, 6.919], [2.518, 3.562, 6.919], [-3.776, 4.448, 6.919], [1.257, 4.449, 6.92], [-2.518, 7.121, 6.917], [-5.036, 7.122, 6.919], [-0.001, 3.56, 6.918], [-2.516, 3.561, 6.916], [-1.259, 5.355, 8.177], [-3.776, 8.914, 8.176], [-5.035, 9.779, 8.176], [-6.294, 8.915, 8.177], [-1.258, 1.794, 8.179], [-5.036, 6.22, 8.177], [0.001, 2.658, 8.174], [-2.518, 6.22, 8.175], [-2.518, 2.658, 8.174], [-3.777, 5.355, 8.176], [-1.259, 4.422, 9.376], [-3.776, 7.982, 9.377], [-0.001, 3.585, 9.373], [-6.295, 7.982, 9.377], [-0.001, 0.026, 9.373], [-2.517, 3.586, 9.372], [-5.035, 7.148, 9.374], [1.258, 4.42, 9.376], [-2.518, 7.147, 9.373], [-3.776, 4.42, 9.375], [-1.258, 4.92, 10.623], [-3.778, 8.479, 10.625], [-6.296, 8.476, 10.624], [-1.257, 1.358, 10.623], [-0.001, 3.07, 10.609], [-3.774, 4.914, 10.623], [-5.036, 6.628, 10.61], [-5.036, 10.186, 10.608], [-2.519, 6.628, 10.607], [-2.517, 3.069, 10.609], [-2.264, 3.783, 13.675], [-3.946, 7.342, 13.667], [1.926, 3.781, 13.667], [-4.188, 4.984, 14.38], [0.003, 4.978, 14.38], [-5.874, 8.539, 14.375], [-2.055, 6.144, 15.082], [-0.383, 2.575, 15.084], [-6.258, 6.135, 15.071], [-2.472, 3.723, 16.222], [1.713, 3.704, 16.203], [-4.164, 7.267, 16.208], [-4.472, 4.905, 16.887], [-0.268, 4.92, 16.893], [-6.158, 8.46, 16.894], [-2.256, 6.107, 17.697], [-0.568, 2.563, 17.701], [-6.464, 6.086, 17.678], [-2.644, 3.703, 18.701], [1.567, 3.717, 18.678], [-4.336, 7.242, 18.69], [-4.754, 4.84, 19.39], [-0.525, 4.851, 19.414], [-6.389, 8.446, 19.424], [-2.382, 6.118, 20.373], [-0.706, 2.552, 20.384], [-4.071, 9.676, 20.363], [-2.571, 3.818, 21.298], [1.569, 3.768, 21.262], [-4.259, 7.378, 21.289]]}}, {"contact_face": "(110)", "contact_strains_percent": [4.1, 4.1], "area_angstrom2": 26.9, "formula": "C78F12Ga7Ni12Ta5", "electron_barrier_eV": 0.8, "hole_barrier_eV": 4.5, "interface_energy_J_per_m2": -2.68, "k_mesh": [6, 4, 1], "largest_force_eV_per_angstrom": 0.165, "relaxation_settled": true, "thickest_mixed_layer_angstrom": 0.0, "contact_atoms": 24, "contact_atoms_over_3.6_angstrom_from_the_semiconductors": 24, "structure_from_the_learned_potential": {"lattice_angstrom": [[2.518, 3.561, 0.0], [-5.035, 3.561, 0.0], [-1.356, -1.443, 33.535]], "species": ["Ta", "Ni", "Ga", "Ni", "Ga", "Ni", "F", "F", "F", "F", "F", "F", "C", "C", "C", "C", "C", "C", "C", "C", "C", "C", "C", "C", "C", "C", "C", "C", "C", "C", "C", "C", "C", "C", "C", "C", "C", "C", "C", "C", "C", "C", "C", "C", "C", "C", "C", "C", "C", "C", "C", "C", "C", "C", "C", "C", "C", "C", "C", "C", "C", "C", "C", "C", "C", "C", "C", "C", "C", "C", "C", "C", "C", "C", "C", "C", "C", "C", "C", "C", "C", "C", "C", "C", "C", "C", "C", "C", "C", "C", "F", "F", "F", "F", "F", "F", "Ni", "Ga", "Ni", "Ga", "Ni", "Ta", "Ni", "Ta", "Ga", "Ni", "Ni", "Ta", "Ga", "Ni", "Ni", "Ta", "Ga", "Ni"], "cartesian_positions_angstrom": [[-3.638, 4.698, -12.18], [-1.142, 5.626, -12.252], [-1.22, 3.036, -11.969], [1.074, 4.112, -12.148], [-2.563, 6.617, -10.501], [0.256, 1.984, -10.338], [-0.017, 3.163, -8.13], [-3.765, 4.893, -8.14], [-2.537, 3.17, -8.108], [-1.279, 4.878, -8.129], [-1.29, 1.317, -8.145], [-2.518, 6.762, -8.074], [-0.01, 2.643, -6.867], [-2.526, 2.647, -6.858], [-1.268, 1.813, -6.87], [1.251, 1.819, -6.86], [-1.269, 5.371, -6.861], [-2.522, 6.202, -6.832], [-3.783, 4.438, -5.662], [-0.006, 3.569, -5.667], [-2.526, 3.576, -5.661], [-5.044, 3.578, -5.652], [1.249, 4.436, -5.671], [-1.261, 4.435, -5.661], [-3.781, 5.344, -4.4], [-2.522, 2.674, -4.4], [-1.261, 5.343, -4.4], [-1.265, 1.784, -4.409], [-0.006, 2.667, -4.405], [-2.519, 6.232, -4.396], [-2.518, 3.561, -3.147], [-1.259, 4.451, -3.147], [-2.518, 7.121, -3.147], [-3.777, 4.451, -3.147], [0.0, 3.561, -3.147], [-1.259, 0.89, -3.147], [-1.259, 5.341, -1.888], [-2.518, 2.67, -1.888], [-3.777, 5.341, -1.888], [-2.518, 6.231, -1.888], [-1.259, 1.78, -1.888], [0.0, 2.67, -1.888], [-2.518, 3.561, -0.629], [-1.259, 4.451, -0.629], [-2.518, 7.121, -0.629], [-3.777, 4.451, -0.629], [0.0, 3.561, -0.629], [1.259, 4.451, -0.629], [-1.259, 5.341, 0.629], [-2.518, 2.67, 0.629], [-3.777, 5.341, 0.629], [-2.518, 6.231, 0.629], [-1.259, 1.78, 0.629], [0.0, 2.67, 0.629], [-2.518, 3.561, 1.888], [-1.259, 4.451, 1.888], [-2.518, 7.121, 1.888], [-3.777, 4.451, 1.888], [0.0, 3.561, 1.888], [1.259, 4.451, 1.888], [-1.259, 5.341, 3.147], [-2.518, 2.67, 3.147], [-3.777, 5.341, 3.147], [-2.518, 6.231, 3.147], [-1.259, 1.78, 3.147], [0.0, 2.67, 3.147], [-0.002, 3.561, 4.402], [-2.523, 3.564, 4.406], [-3.784, 4.45, 4.405], [-1.26, 4.446, 4.404], [1.256, 4.447, 4.406], [2.514, 3.561, 4.403], [-2.524, 2.667, 5.663], [-0.007, 2.674, 5.659], [-1.264, 1.787, 5.658], [1.252, 1.789, 5.657], [-1.265, 5.341, 5.663], [-2.521, 6.227, 5.657], [1.258, 4.439, 6.915], [-2.522, 3.578, 6.924], [-3.779, 4.44, 6.912], [-1.261, 4.436, 6.925], [2.516, 3.58, 6.915], [-0.002, 3.579, 6.922], [1.256, 1.82, 8.09], [-1.256, 1.809, 8.11], [-0.001, 2.647, 8.114], [-2.517, 2.637, 8.121], [-2.519, 6.2, 8.11], [-1.26, 5.374, 8.121], [-3.782, 4.814, 9.338], [0.008, 3.138, 9.38], [-1.248, 1.285, 9.362], [-2.496, 3.135, 9.395], [-1.253, 4.854, 9.39], [-2.539, 6.684, 9.394], [-1.523, 6.031, 11.593], [-3.734, 4.963, 11.756], [-2.35, 3.878, 13.396], [-0.045, 4.966, 13.206], [-0.124, 2.392, 13.506], [-2.66, 6.89, 13.436], [1.092, 4.32, 15.398], [-1.293, 3.311, 15.534], [-3.741, 5.022, 15.28], [-1.201, 5.955, 15.274], [-2.79, 4.291, 17.447], [-2.58, 6.827, 17.379], [-0.049, 5.075, 17.395], [0.127, 2.233, 17.355], [1.138, 4.214, 19.491], [-1.308, 3.292, 19.258], [-3.903, 5.125, 19.508], [-1.173, 5.859, 19.386]]}, "structure_relaxed_in_r2scan": {"lattice_angstrom": [[2.518, 3.561, 0.0], [-5.035, 3.561, 0.0], [-1.357, -1.353, 35.092]], "species": ["Ta", "Ni", "Ga", "Ni", "Ga", "Ni", "F", "F", "F", "F", "F", "F", "C", "C", "C", "C", "C", "C", "C", "C", "C", "C", "C", "C", "C", "C", "C", "C", "C", "C", "C", "C", "C", "C", "C", "C", "C", "C", "C", "C", "C", "C", "C", "C", "C", "C", "C", "C", "C", "C", "C", "C", "C", "C", "C", "C", "C", "C", "C", "C", "C", "C", "C", "C", "C", "C", "C", "C", "C", "C", "C", "C", "C", "C", "C", "C", "C", "C", "C", "C", "C", "C", "C", "C", "C", "C", "C", "C", "C", "C", "F", "F", "F", "F", "F", "F", "Ni", "Ga", "Ni", "Ga", "Ni", "Ta", "Ni", "Ta", "Ga", "Ni", "Ni", "Ta", "Ga", "Ni", "Ni", "Ta", "Ga", "Ni"], "cartesian_positions_angstrom": [[-3.625, 4.689, -12.984], [-1.148, 5.642, -13.047], [-1.202, 2.997, -12.932], [1.044, 4.088, -12.938], [-2.584, 6.636, -11.254], [0.227, 1.988, -11.237], [-0.008, 3.157, -8.102], [-3.781, 4.876, -8.112], [-2.519, 3.156, -8.103], [-1.265, 4.873, -8.111], [-1.269, 1.314, -8.113], [-2.512, 6.727, -8.095], [-0.004, 2.642, -6.861], [-2.52, 2.643, -6.864], [-1.262, 1.807, -6.865], [1.257, 1.812, -6.865], [-1.262, 5.369, -6.865], [-2.518, 6.206, -6.859], [-3.779, 4.438, -5.666], [-0.003, 3.572, -5.664], [-2.521, 3.572, -5.664], [-5.037, 3.573, -5.662], [1.256, 4.436, -5.665], [-1.262, 4.438, -5.666], [-3.777, 5.342, -4.406], [-2.519, 2.67, -4.405], [-1.26, 5.341, -4.407], [-1.261, 1.779, -4.408], [-0.002, 2.669, -4.405], [-2.519, 6.231, -4.405], [-2.518, 3.561, -3.147], [-1.259, 4.451, -3.147], [-2.518, 7.121, -3.147], [-3.777, 4.451, -3.147], [0.0, 3.561, -3.147], [-1.259, 0.89, -3.147], [-1.259, 5.341, -1.888], [-2.518, 2.67, -1.888], [-3.777, 5.341, -1.888], [-2.518, 6.231, -1.888], [-1.259, 1.78, -1.888], [0.0, 2.67, -1.888], [-2.518, 3.561, -0.629], [-1.259, 4.451, -0.629], [-2.518, 7.121, -0.629], [-3.777, 4.451, -0.629], [0.0, 3.561, -0.629], [1.259, 4.451, -0.629], [-1.259, 5.341, 0.629], [-2.518, 2.67, 0.629], [-3.777, 5.341, 0.629], [-2.518, 6.231, 0.629], [-1.259, 1.78, 0.629], [0.0, 2.67, 0.629], [-2.518, 3.561, 1.888], [-1.259, 4.451, 1.888], [-2.518, 7.121, 1.888], [-3.777, 4.451, 1.888], [0.0, 3.561, 1.888], [1.259, 4.451, 1.888], [-1.259, 5.341, 3.147], [-2.518, 2.67, 3.147], [-3.777, 5.341, 3.147], [-2.518, 6.231, 3.147], [-1.259, 1.78, 3.147], [0.0, 2.67, 3.147], [-0.002, 3.561, 4.408], [-2.517, 3.56, 4.406], [-3.774, 4.45, 4.404], [-1.261, 4.451, 4.405], [1.258, 4.45, 4.407], [2.52, 3.562, 4.406], [-2.518, 2.669, 5.663], [0.001, 2.671, 5.669], [-1.259, 1.78, 5.666], [1.258, 1.779, 5.663], [-1.259, 5.342, 5.663], [-2.519, 6.23, 5.664], [1.259, 4.438, 6.924], [-2.517, 3.574, 6.922], [-3.777, 4.436, 6.919], [-1.259, 4.439, 6.922], [2.518, 3.572, 6.923], [-0.001, 3.573, 6.93], [1.259, 1.806, 8.114], [-1.259, 1.806, 8.124], [0.002, 2.639, 8.128], [-2.515, 2.643, 8.123], [-2.519, 6.2, 8.122], [-1.256, 5.37, 8.121], [-3.781, 4.84, 9.35], [0.01, 3.138, 9.375], [-1.26, 1.297, 9.365], [-2.509, 3.142, 9.372], [-1.255, 4.853, 9.361], [-2.529, 6.7, 9.37], [-1.39, 6.124, 12.409], [-3.606, 5.028, 12.439], [-2.108, 3.952, 13.964], [0.053, 5.102, 14.075], [0.017, 2.486, 14.2], [-2.567, 6.967, 14.171], [1.202, 4.371, 16.146], [-1.29, 3.377, 16.189], [-3.724, 5.103, 16.036], [-1.229, 6.078, 16.103], [-2.839, 4.141, 18.145], [-2.646, 6.782, 18.114], [-0.061, 5.072, 18.131], [-0.034, 2.175, 18.084], [1.252, 4.262, 20.163], [-1.307, 3.34, 20.03], [-3.873, 5.179, 20.206], [-1.236, 5.979, 20.104]]}}], "notes_on_the_results": {"notes": ["the search could add or remove atoms at the chemical potentials given, as if from a reservoir, and the interface energy includes what that gained; had the two crystals been their only source, with pure elements left over, the same cells would give −2.51 J/m², or less if those elements reacted in turn"]}, "run_times": ["structure search with the learned potential PET-MAD, 3 runs (114 to 258 atoms): 900 to 2,436 s each on 16 vCPUs (AMD EPYC).", "r²SCAN relaxation in our DFT code, 2 runs (114 to 212 atoms): 632 to 861 s each on 16 vCPUs (AMD EPYC, Intel Xeon).", "r²SCAN single point in our DFT code, 2 runs (114 to 212 atoms): 276 to 2,139 s each on 16 vCPUs (AMD EPYC, Intel Xeon)."]}